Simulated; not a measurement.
{"material": "amorphous SiO₂/largely crystalline HfO₂ with an oxide layer of Bi, at 3.6×10¹⁴ cations/cm²", "family": "thinner and thicker dipole layers between amorphous silica and largely crystalline hafnia", "design": {"dopant": "Bi", "codopant": null, "share": 50, "cations": 4}, "added_cations_1e14_per_cm2": {"Bi": 3.63}, "method": "Learned potentials made this structure. NEP89 quenched the two films, and PET-MAD relaxed them, and then, with every mass set to 25 u, melted the middle of the stack at 5000 K, held it at 3200 K for 4.5 ps, cooled it to 1400 K in 9 ps and then to 100 K, and relaxed it. r²SCAN at 500 eV (PAW, Γ point, dipole correction) then relaxed it for up to 12 steps, towards 0.12 eV/Å. Atoms tagged 0 stayed where the potentials put them, and those tagged 2 moved as one body. The undoped stacks' and crystalline oxides' values were calculated beforehand in the DFT code, with the same PAW files. A threshold shift is the vacuum step of a blank, which is the same stack with a layer of HfO₂, less this stack's. The blank's layer has as many cations as this one. What HSE06 adds to the blank is taken from a blank with eight. No cell was tested for whether bonds still join the silica to the hafnia.", "check_against_measurements": "At this dose the method failed its check. With La, Al and Y, mean shifts from the blank were 0.165 V off, where predicting no shift gives 0.166, though the three came out in the measured order. From the stack with no layer, which wasn't the check's zero, they were 0.05 V off. The measured values were interpolated or scaled from other doses, and the other elements and quantities are unchecked at this one. No measured shift was compared for Bi.", "limits": "There is no silicon channel, gate metal or fixed charge, and the layer was put at the interface by hand. The potentials have no explicit long-range electrostatics. PET-MAD's energies favour large dipoles more than r²SCAN's do, so it probably exaggerates differences between layers. The slab's free faces can set its gap. The melt's height is fixed by an assumed volume for each oxide, which the added thickness mostly repeats.", "note": "This is one small glass. Its step scatters from glass to glass by 0.6 to 1.2 V, depending on the layer, so only the mean of many is a prediction. A state's shares are as the DFT code divides it among the atoms, and another division would give other shares.", "zero_of_the_shifts": "The blank only adds HfO₂ to HfO₂, which should shift nothing, yet its vacuum step lies 0.21 ± 0.05 V from that of the stack with no layer, for an unknown cause. So the zero of these shifts is unsure by about that much, and those from the blank were mostly more negative than the measured ones.", "threshold_shift_of_all_cells_V": {"mean": -0.483, "standard_error": 0.069, "cells": 128, "mean_from_the_stack_with_no_layer": -0.269}, "r2SCAN": {"vacuum_step_hafnia_less_silica_eV": 1.014, "slab_gap_eV": 0.977, "highest_filled_state_shares": {"O": 0.96, "Si": 0.0, "Hf": 0.04, "Bi": 0.0}, "lowest_empty_state_shares": {"O": 0.4, "Si": 0.03, "Hf": 0.0, "Bi": 0.58}, "threshold_shift_V": -2.801, "largest_force_left_eV_per_angstrom": 0.499, "dopants": {"Bi": {"effective_coordination_number": 2.68, "oxygen_bond_angstrom": 2.094, "share_of_its_oxygens_on_Si": 0.55, "share_of_its_oxygens_on_Hf": 0.36}}, "Si_O_Si_bridges": 40, "oxygens_on_one_Si": 16, "O_O_bonds": 0}, "structure_from_the_learned_potentials": {"cell_angstrom": [10.5, 10.5, 28.0], "elements": "O O O O O Si Si O Si Si Si Si O O O O O O Si O O O Si O Si Si O Si Si O O O O O O Si O O O O Si O O O O Si Si Si O O O Si Si Si O O O O O O O Si O O O Si O O Si Si O O Hf O O O Hf Hf O O O O Hf O O Hf O O Hf O Hf O O O Hf O O O O O Hf Hf O O O O O O O Hf O O O O O O O Hf Hf Hf Hf O O O O O Hf O O Hf Hf O O Hf Hf O O Hf Hf O Hf Hf O O Bi Bi O Bi Bi O O O O O", "tags": "0001110111010010110000111011001110100011000101001010110000100111100011111221121121211121112222111222211222222112111211222111222222121121121112211111111111", "positions_angstrom": [[0.65, 7.372, 8.537], [7.923, 1.244, 8.766], [8.606, 9.774, 5.753], [10.286, 6.583, 11.922], [3.33, 0.957, 11.475], [7.752, 5.548, 9.675], [7.054, 9.508, 6.195], [7.301, 6.207, 11.064], [8.208, 2.852, 9.13], [5.338, 4.888, 14.787], [3.577, 5.791, 7.128], [5.932, 7.882, 14.318], [9.646, 9.429, 8.06], [1.666, 3.479, 5.201], [9.389, 5.442, 9.737], [0.365, 2.667, 7.299], [1.229, 2.603, 16.221], [0.904, 9.107, 10.268], [6.63, 6.561, 6.931], [2.725, 1.775, 6.822], [2.504, 6.864, 6.528], [7.392, 6.573, 8.375], [3.287, 8.797, 15.57], [0.885, 1.965, 11.575], [4.386, 3.813, 12.066], [6.426, 0.661, 8.503], [5.331, 0.547, 9.736], [9.875, 2.525, 11.586], [10.016, 9.482, 6.492], [9.395, 3.806, 5.428], [9.524, 2.605, 9.999], [8.956, 8.395, 10.314], [6.829, 8.87, 15.255], [0.58, 0.2, 6.309], [5.827, 0.268, 12.353], [1.262, 1.297, 7.312], [8.175, 3.65, 7.741], [7.003, 2.709, 5.502], [7.222, 3.973, 9.841], [3.946, 4.806, 10.877], [0.353, 3.848, 6.152], [1.536, 0.612, 8.74], [5.041, 6.431, 7.219], [5.271, 2.647, 11.357], [3.737, 4.37, 6.382], [2.149, 8.43, 11.067], [5.783, 1.675, 5.811], [3.136, 2.977, 5.817], [9.82, 4.081, 12.07], [4.432, 2.27, 5.084], [9.314, 7.887, 13.898], [7.929, 3.869, 6.154], [2.664, 5.445, 10.15], [2.248, 1.78, 12.413], [6.676, 9.743, 7.768], [6.801, 7.912, 6.026], [5.627, 1.62, 7.445], [6.175, 0.134, 5.369], [3.483, 9.137, 10.441], [0.434, 5.36, 6.769], [0.163, 8.031, 6.076], [10.223, 8.545, 9.311], [1.83, 1.086, 13.768], [3.032, 3.185, 12.731], [1.842, 8.494, 12.616], [0.928, 6.899, 6.982], [2.892, 5.455, 8.559], [7.207, 5.324, 6.044], [4.949, 1.074, 11.328], [10.355, 5.214, 11.04], [1.28, 4.69, 10.487], [2.458, 6.907, 10.71], [1.444, 2.311, 18.419], [1.531, 0.15, 20.903], [10.276, 8.255, 22.914], [2.737, 4.049, 18.071], [4.88, 7.575, 18.552], [3.278, 1.566, 21.387], [5.081, 1.564, 17.138], [8.21, 9.725, 17.537], [6.78, 0.197, 22.858], [3.647, 8.443, 17.114], [10.276, 6.815, 21.39], [6.782, 7.169, 19.257], [7.745, 4.582, 18.284], [8.756, 2.978, 18.886], [5.027, 7.93, 21.1], [3.222, 1.621, 19.185], [1.255, 0.57, 15.58], [3.311, 10.435, 15.686], [5.028, 9.403, 22.488], [8.539, 5.401, 20.904], [3.278, 0.197, 22.86], [8.525, 7.927, 21.102], [6.859, 0.638, 17.652], [0.113, 4.039, 18.58], [4.35, 8.257, 14.467], [6.774, 8.256, 22.916], [5.027, 2.681, 21.096], [6.779, 5.446, 22.859], [5.028, 4.152, 22.487], [1.469, 5.67, 18.741], [8.356, 2.148, 17.087], [10.281, 5.446, 22.864], [3.278, 5.448, 22.861], [3.279, 8.257, 22.914], [8.539, 0.15, 20.904], [1.53, 5.4, 20.904], [10.28, 0.195, 22.861], [1.95, 4.527, 15.732], [1.676, 0.444, 17.563], [8.528, 2.678, 21.101], [3.168, 6.802, 19.284], [6.61, 8.074, 12.856], [6.253, 3.876, 15.669], [1.527, 7.928, 21.103], [7.179, 1.227, 14.929], [8.366, 7.543, 12.009], [3.276, 6.817, 21.389], [6.775, 6.817, 21.39], [1.528, 9.402, 22.489], [1.381, 6.01, 16.816], [8.8, 1.782, 12.508], [5.464, 9.684, 18.295], [5.033, 0.154, 20.903], [10.28, 3.006, 22.911], [8.528, 9.401, 22.489], [6.776, 3.007, 22.913], [1.531, 2.678, 21.1], [1.53, 4.152, 22.488], [8.454, 6.376, 18.556], [3.28, 3.006, 22.913], [1.206, 5.466, 14.165], [3.793, 0.231, 17.77], [6.777, 1.568, 21.388], [10.314, 6.734, 19.255], [10.003, 10.224, 15.34], [8.531, 4.152, 22.488], [0.761, 7.34, 13.816], [1.737, 8.459, 15.225], [8.718, 8.762, 15.949], [10.279, 1.565, 21.387], [5.029, 5.402, 20.902], [5.116, 5.92, 17.557], [8.119, 3.058, 15.226], [7.709, 0.113, 13.281], [5.295, 4.48, 13.201], [3.352, 10.06, 8.668], [4.966, 3.977, 18.281], [6.055, 6.34, 14.792], [3.847, 4.741, 15.367], [7.041, 1.787, 19.245], [8.86, 6.991, 16.756], [10.252, 1.64, 19.27]]}, "structure_after_r2SCAN": {"cell_angstrom": [10.5, 10.5, 28.0], "elements": "O O O O O Si Si O Si Si Si Si O O O O O O Si O O O Si O Si Si O Si Si O O O O O O Si O O O O Si O O O O Si Si Si O O O Si Si Si O O O O O O O Si O O O Si O O Si Si O O Hf O O O Hf Hf O O O O Hf O O Hf O O Hf O Hf O O O Hf O O O O O Hf Hf O O O O O O O Hf O O O O O O O Hf Hf Hf Hf O O O O O Hf O O Hf Hf O O Hf Hf O O Hf Hf O Hf Hf O O Bi Bi O Bi Bi O O O O O", "tags": "0001110111010010110000111011001110100011000101001010110000100111100011111221121121211121112222111222211222222112111211222111222222121121121112211111111111", "positions_angstrom": [[0.65, 7.372, 8.537], [7.923, 1.244, 8.766], [8.606, 9.774, 5.753], [10.165, 6.489, 12.047], [3.775, 1.089, 12.08], [7.845, 5.554, 9.698], [7.054, 9.508, 6.195], [7.351, 6.231, 11.064], [8.357, 2.824, 9.11], [5.431, 5.11, 14.835], [3.577, 5.791, 7.128], [6.052, 8.088, 14.385], [9.646, 9.429, 8.06], [1.666, 3.479, 5.201], [9.486, 5.471, 9.751], [0.365, 2.667, 7.299], [1.389, 2.849, 16.469], [0.87, 9.145, 10.26], [6.63, 6.561, 6.931], [2.725, 1.775, 6.822], [2.504, 6.864, 6.528], [7.392, 6.573, 8.375], [3.318, 8.738, 15.597], [1.429, 2.088, 11.328], [4.588, 4.09, 12.069], [6.426, 0.661, 8.503], [5.318, 0.667, 9.746], [10.333, 2.382, 11.288], [10.016, 9.482, 6.492], [9.395, 3.806, 5.428], [9.81, 2.585, 9.743], [8.964, 8.361, 10.316], [6.957, 9.083, 15.297], [0.58, 0.2, 6.309], [6.476, 0.577, 12.068], [1.262, 1.297, 7.312], [8.175, 3.65, 7.741], [7.003, 2.709, 5.502], [7.441, 3.942, 9.909], [4.123, 5.12, 10.9], [0.353, 3.848, 6.152], [1.536, 0.612, 8.74], [5.041, 6.431, 7.219], [5.378, 2.899, 11.278], [3.737, 4.37, 6.382], [2.14, 8.576, 11.092], [5.783, 1.675, 5.811], [3.136, 2.977, 5.817], [10.026, 3.858, 11.917], [4.432, 2.27, 5.084], [9.328, 7.99, 13.953], [7.929, 3.869, 6.154], [2.808, 5.676, 10.159], [2.523, 2.048, 12.531], [6.676, 9.743, 7.768], [6.801, 7.912, 6.026], [5.627, 1.62, 7.445], [6.175, 0.134, 5.369], [3.336, 9.619, 10.712], [0.434, 5.36, 6.769], [0.163, 8.031, 6.076], [10.215, 8.541, 9.312], [1.794, 1.636, 13.878], [3.216, 3.513, 12.733], [1.787, 8.384, 12.608], [0.928, 6.899, 6.982], [2.892, 5.455, 8.559], [7.207, 5.324, 6.044], [5.244, 1.292, 11.418], [10.406, 5.2, 11.087], [1.44, 5.001, 10.644], [2.742, 7.243, 10.414], [1.612, 2.39, 18.704], [1.65, 0.189, 21.089], [10.394, 8.294, 23.099], [2.95, 4.108, 18.728], [4.973, 7.674, 18.733], [3.397, 1.606, 21.572], [5.251, 1.313, 17.056], [8.267, 9.822, 17.616], [6.899, 0.236, 23.044], [3.827, 8.545, 17.146], [10.395, 6.854, 21.575], [6.871, 7.193, 19.427], [8.087, 4.703, 18.286], [8.885, 3.031, 19.074], [5.146, 7.969, 21.285], [3.404, 1.543, 19.324], [1.316, 0.89, 15.685], [3.079, 10.36, 15.65], [5.147, 9.442, 22.674], [8.658, 5.44, 21.089], [3.396, 0.236, 23.045], [8.643, 7.966, 21.287], [6.89, 0.652, 17.982], [0.277, 4.079, 18.847], [4.473, 8.449, 14.501], [6.893, 8.295, 23.102], [5.146, 2.72, 21.282], [6.898, 5.485, 23.044], [5.147, 4.192, 22.672], [1.584, 5.705, 18.948], [8.364, 2.188, 17.261], [10.399, 5.485, 23.049], [3.397, 5.487, 23.047], [3.397, 8.296, 23.1], [8.658, 0.189, 21.089], [1.649, 5.439, 21.09], [10.399, 0.234, 23.047], [2.022, 4.643, 15.68], [1.771, 0.641, 17.64], [8.647, 2.718, 21.287], [3.272, 6.927, 19.471], [6.663, 8.221, 12.886], [6.26, 4.084, 15.768], [1.646, 7.967, 21.288], [7.705, 2.132, 14.381], [8.346, 7.603, 12.052], [3.395, 6.857, 21.574], [6.894, 6.856, 21.575], [1.647, 9.442, 22.674], [1.516, 5.899, 16.995], [9.503, 1.236, 11.968], [5.492, 9.741, 18.602], [5.151, 0.193, 21.089], [10.398, 3.045, 23.096], [8.647, 9.44, 22.674], [6.895, 3.046, 23.098], [1.649, 2.717, 21.285], [1.649, 4.191, 22.674], [8.602, 6.537, 18.689], [3.399, 3.045, 23.098], [0.98, 5.383, 14.232], [3.854, 0.216, 17.81], [6.896, 1.608, 21.573], [10.435, 6.802, 19.434], [10.203, 10.315, 15.441], [8.65, 4.191, 22.674], [0.707, 7.283, 13.851], [1.944, 7.997, 15.247], [8.828, 8.904, 16.022], [10.398, 1.604, 21.572], [5.148, 5.442, 21.088], [5.16, 5.977, 17.796], [8.281, 3.63, 15.69], [8.162, 0.444, 13.359], [5.494, 4.73, 13.224], [3.375, 10.108, 8.776], [5.077, 4.217, 18.881], [6.187, 6.553, 14.904], [3.889, 5.063, 15.276], [7.105, 1.934, 19.465], [8.994, 7.166, 16.88], [10.36, 1.692, 19.435]]}, "run_times": ["melt and quench of 2 cells with the learned potential PET-MAD, 64 runs (154 atoms): 1,754 to 5,091 s each on 4 vCPUs (AMD EPYC, Intel Xeon).", "r²SCAN relaxation, 128 runs (154 atoms): 95 to 1,143 s each on 16 vCPUs (AMD EPYC, Intel Xeon).", "HSE06 single point, 4 runs (154 atoms): 344 to 1,081 s each on 16 vCPUs (AMD EPYC, Intel Xeon)."]}